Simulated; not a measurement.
{"formula": "NaSrRhH6", "space_group": "F-43m", "property": "relaxed structure and formation energy", "method": {"name": "r²SCAN", "program": "dft", "known_error": "On compounds other than oxides and halides in our tests, it missed measured formation enthalpies by 0.06 eV per atom and volumes by 1.6% on average. Its competing phases and elements may have used any of our builds. Put on one zero, their energies agreed within 0.13 meV per atom in nine of ten, but about one magnetic run in fifty ended in another state."}, "notes": ["A learned potential took the relaxation's first steps, and DFT finished it. No distortion of lower symmetry was looked for, except any that an order of spins or orbitals brings, so the crystal may be unstable against one.", "The hull is built from a list of measured and predicted phases of these elements, in the same method. Most of those were relaxed by a learned potential and then loosely by DFT, which in a few left the potential's cell as it was.", "In our tests the cohesive energies of 22 transition metals missed by 0.4 eV per atom on average, and a compound carries its elements' errors in proportion.", "The formation energy leaves out zero-point energy, which matters with so much hydrogen.", "The formation energy is relative to bcc Na, fcc Sr (ferromagnetic in r²SCAN, unlike the real metal; the moments lower that metal by about 8 meV per Sr atom), fcc Rh and H₂ molecules.", "Our list of phases has no other structure of this formula, so none was compared.", "The gap in r²SCAN is typically 20 to 30% too narrow, by our tests."], "structure": {"cell": {"a": 7.435}, "sites": [["Na", "4a", 0, 0, 0], ["Sr", "4b", 0.5, 0.5, 0.5], ["Rh", "4c", 0.25, 0.25, 0.25], ["H", "24g", 0.0272, 0.25, 0.25]], "relaxed_in": "r²SCAN", "before_relaxation": {"source": "a calculated one, made by putting other elements into a structure from the Materials Project or the Crystallography Open Database and relaxing it with the learned potential PET-OMat", "space_group": "F-43m", "cell": {"a": 7.478}, "sites": [["Na", "4a", 0, 0, 0], ["Sr", "4b", 0.5, 0.5, 0.5], ["Rh", "4c", 0.25, 0.25, 0.25], ["H", "24g", 0.0273, 0.25, 0.25]]}}, "values": {"formation_energy_eV_per_atom": -0.583, "energy_above_hull_meV_per_atom": 0, "cohesive_energy_eV_per_atom": 3.06, "band_gap_eV": 3.5, "gap_is_direct": true, "least_direct_gap_eV": 3.5, "density_g_per_cm3": 3.55, "volume_Å3_per_atom": 11.42, "magnetic_order": "none", "dimensions_of_bonding": 3, "is_polar": false, "nearest_neighbours_Å": {"Rh–H": 1.66, "Na–H": 2.64, "Sr–H": 2.64}, "neighbours": {"Na": "12 H at 2.64 Å [NaH₁₂ cuboctahedron]", "Sr": "12 H at 2.64 Å [SrH₁₂ cuboctahedron]", "Rh": "6 H at 1.66 Å [RhH₆ octahedron]", "H": "1 Rh at 1.66 Å, 2 Na at 2.64 Å and 2 Sr at 2.64 Å"}, "shortest_distances_of_other_pairs_Å": {"Na–Rh": 3.22, "Sr–Rh": 3.22, "Na–Sr": 3.72}, "lowest_mixture_of_other_formulas": [{"formula": "Sr3Rh2H12", "space_group": "P-3m1", "share_of_atoms": 0.63, "formation_energy_eV_per_atom": -0.607, "structure_is_by_analogy": true}, {"formula": "Na3RhH6", "space_group": "Pnma", "share_of_atoms": 0.37, "formation_energy_eV_per_atom": -0.415, "structure_is_from": "the Materials Project"}], "energy_above_that_mixture_meV_per_atom": -46}, "notes_on_the_results": {"notes": ["Through its 12 H, Na shares faces with 6 Sr and 4 Rh, and corners with 12 Na. Through its 12 H, Sr shares faces with 6 Na and 4 Rh, and corners with 12 Sr. Through its 6 H, Rh shares faces with 4 Na and 4 Sr.", "No moments survive from a start with parallel spins.", "The band gap is direct, at X. The valence bands are as high at a point near k = (1, 0.21, 0.21), to within 0.01 eV. Here k is in the reciprocal axes of the conventional cell."]}, "run_times": {"relaxation_and_ground_state": ["The learned potential PET-MAD, first guess at the structure, which DFT may not use (9 atoms): 15 s on 4 vCPUs (AMD EPYC).", "r²SCAN single point, 2 runs (9 atoms): 5 s (7×7×7 k-mesh) and 7 s (5×5×5 k-mesh, spin-polarised) on 4 vCPUs.", "r²SCAN relaxation (9 atoms, 5×5×5 k-mesh, 5 steps): 5 s on 4 vCPUs (Intel Xeon).", "r²SCAN single point with band energies, 2 runs (9 atoms, 5×5×5 k-mesh): 4 s (bands at 13 k-points) and 6 s (bands at 31 k-points) on 4 vCPUs (Intel Xeon).", "Together these used 2.8 vCPU-minutes."]}}